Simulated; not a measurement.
{"formula": "Ta3S4", "space_group": "C2/m", "property": "Bader charges", "method": {"name": "r²SCAN, with Bader's analysis of the density", "program": "our DFT code", "known_error": "In our tests on over 100 crystals, our DFT code's and VASP's mean charges of an element differed by 0.01 e in the median, and by about 0.3 e at most, in perchlorates, where our DFT code's match a calculation with all the electrons."}, "notes": ["Sites are numbered by element in the order of the structure's list, and are given only where an element's atoms differ by 0.05 e or more.", "A Bader charge is not an oxidation state: in a salt it's usually smaller, and in an alloy it also counts how the atoms share the space.", "Our own script averages the atoms' charges, and gives any maximum of the density on a bond between two like atoms of a non-metal or metalloid to those atoms.", "Electrons between the atoms, as in an electride, count as an atom's unless the density has a maximum there.", "The values leave out spin–orbit coupling.", "The remaining notes are on the crystal's structure and ground state.", "The magnetic orders were compared without spin–orbit coupling, which is strong on Ta, and can change which is lowest."], "caution": "The crystal's structure or ground state is in some doubt; see the notes after the results.", "values": {"mean_charges_e": {"Ta": 1.52, "S": -1.14}, "charges_of_unlike_sites_e": {"Ta1": 1.66, "Ta2": 1.45, "S1": -1.08, "S2": -1.21}, "mean_basin_volumes_Å3": {"Ta": 13.5, "S": 20.4}}, "structure": {"cell": {"a": 13.498, "b": 3.268, "c": 6.051, "beta": 113.87}, "sites": [["Ta", "2a", 0, 0, 0], ["Ta", "4i", 0.2586, 0, 0.3195], ["S", "4i", 0.1053, 0, 0.4416], ["S", "4i", 0.3622, 0, 0.0263]], "relaxed_in": "r²SCAN", "starting_structure": "a calculated one from the Alexandria database"}, "ground_state": {"method": "r²SCAN", "program": "our DFT code", "energy_above_hull_meV_per_atom": 85, "magnetic_order": "antiferromagnetic"}, "notes_on_the_results": {"notes": ["The remaining notes are on the crystal's structure and ground state.", "Another structure of this formula, one built by analogy with a form of Nb₃S₄, in space group P6_3/m, lies 62 meV per atom below the crystal.", "Only some starts reach its moments, and DFT often gives such a metal moments that the real one lacks, so this one's may not be real."]}, "run_times": {"this_property": ["Our DFT code, r²SCAN single point with Bader charges (14 atoms, 400 k-points, spin-polarised): 45 s on 16 vCPUs (AMD EPYC)."]}}